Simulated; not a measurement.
{"material": "amorphous SiO₂/largely crystalline HfO₂ with an oxide layer of 50% Ba and 50% Sr", "family": "dipole layers between amorphous silica and largely crystalline hafnia", "design": {"dopant": "Ba", "codopant": "Sr", "share": 50}, "added_cations_1e14_per_cm2": {"Ba": 3.63, "Sr": 3.63}, "method": "Learned potentials made this structure. NEP89 quenched the two films, and PET-MAD relaxed them, and then, with every mass set to 25 u, melted the middle of the stack at 5000 K, held it at 3200 K for 4.5 ps, cooled it to 1400 K in 9 ps and then to 100 K, and relaxed it. r²SCAN at 500 eV (PAW, Γ point, dipole correction) then relaxed it for up to 12 steps, towards 0.12 eV/Å. Atoms tagged 0 stayed where the potentials put them, and those tagged 2 moved as one body. The undoped stacks' and crystalline oxides' values were calculated beforehand in the DFT code, with the same PAW files. A threshold shift is the vacuum step of a blank, which is the same stack with a layer of HfO₂, less this stack's.", "check_against_measurements": "This method missed its check: for six elements, differences between mean shifts were 0.32 V off, where 0.25 was allowed and predicting no change gives 0.44. That supports a large change's direction, and not its size. The other quantities are unchecked. No measured shift was compared for Ba. Measured with Sr alone, in other stacks: the most negative of five caps of unknown dose (Kirsch et al., Applied Physics Letters, 2008), whose shifts were 0.25 to 0.6 V in size (Sivasubramani et al., VLSI Symposium 2007).", "limits": "There is no silicon channel, gate metal or fixed charge, and the layer was put at the interface by hand. The potentials have no explicit long-range electrostatics. PET-MAD's energies favour large dipoles more than r²SCAN's do, so it probably exaggerates differences between layers. The slab's free faces can set its gap. The melt's height is fixed by an assumed volume for each oxide, which the added thickness mostly repeats.", "note": "This is one small glass. Its step scatters from glass to glass by 0.6 to 1.2 V, depending on the layer, so only the mean of many is a prediction. A state's shares are as the DFT code divides it among the atoms, and another division would give other shares.", "zero_of_the_shifts": "The blank only adds HfO₂ to HfO₂, which should shift nothing, yet its vacuum step lies 0.26 ± 0.05 V from that of the stack with no layer, for an unknown cause. So the zero of these shifts is unsure by about that much, and those from the blank were mostly more negative than the measured ones.", "threshold_shift_of_all_cells_V": {"mean": -1.174, "standard_error": 0.09, "cells": 127, "mean_from_the_stack_with_no_layer": -0.912}, "r2SCAN": {"vacuum_step_hafnia_less_silica_eV": 0.038, "slab_gap_eV": 2.742, "highest_filled_state_shares": {"O": 0.9, "Si": 0.0, "Hf": 0.0, "Sr": 0.08, "Ba": 0.02}, "lowest_empty_state_shares": {"O": 0.68, "Si": 0.22, "Hf": 0.01, "Sr": 0.05, "Ba": 0.04}, "threshold_shift_V": -1.562, "largest_force_left_eV_per_angstrom": 0.1, "dopants": {"Ba": {"effective_coordination_number": 5.31, "oxygen_bond_angstrom": 2.699, "share_of_its_oxygens_on_Si": 0.37, "share_of_its_oxygens_on_Hf": 0.53}, "Sr": {"effective_coordination_number": 4.34, "oxygen_bond_angstrom": 2.416, "share_of_its_oxygens_on_Si": 0.36, "share_of_its_oxygens_on_Hf": 0.5}}, "Si_O_Si_bridges": 46, "oxygens_on_one_Si": 4, "O_O_bonds": 0}, "structure_from_the_learned_potentials": {"cell_angstrom": [10.5, 10.5, 29.0], "elements": "O Si Si O O O Si O O O O Si O Si Si O Si Si O O O Si Si O O O O O O O O O Si O O O Si Si O O O Si O O O O Si O Si O Si O O O O Si O O Si Si O O Si Si O O Si O Si O O O Hf O O Hf O O Hf O O O Hf Hf Hf O O Hf O O Hf O O Hf O O O Hf O O O O O O Hf Hf O O O O O O O O O O O Hf Hf O O O O O O Hf Hf O O Hf O O Hf Hf Hf O O O O Hf O Hf Hf Hf O O O Sr Ba Sr O O O Ba O Ba Ba Sr O Sr", "tags": "1101111001111010111110111011011110010100000000110000011001111100100100001221221122211221221112221111111221112112122212211121221222112222211112211111111111111111", "positions_angstrom": [[1.671, 2.62, 9.403], [1.894, 8.115, 9.199], [0.545, 3.571, 8.646], [9.413, 2.502, 13.031], [10.247, 4.238, 9.845], [1.178, 1.795, 11.936], [5.098, 2.506, 11.431], [4.433, 6.752, 5.059], [5.133, 9.379, 5.555], [8.547, 9.579, 10.233], [4.818, 5.485, 9.302], [9.562, 5.46, 10.617], [9.632, 0.043, 12.48], [8.955, 9.348, 6.696], [5.706, 10.245, 12.906], [5.259, 4.156, 5.115], [0.456, 7.657, 11.808], [8.653, 9.423, 11.827], [1.592, 7.847, 12.866], [5.313, 2.133, 9.86], [8.484, 5.0, 11.742], [8.358, 6.497, 7.949], [4.012, 9.814, 10.699], [5.925, 3.743, 12.048], [3.487, 2.901, 11.497], [4.256, 7.725, 7.497], [8.929, 6.473, 9.482], [0.314, 6.081, 11.422], [6.817, 6.023, 7.873], [5.524, 1.28, 12.398], [9.384, 8.043, 12.237], [7.156, 9.553, 12.456], [5.938, 0.807, 9.133], [9.848, 2.943, 7.672], [9.446, 10.3, 7.91], [4.413, 9.444, 12.243], [4.066, 5.213, 5.493], [2.292, 1.999, 10.772], [5.896, 3.523, 7.526], [5.955, 1.586, 5.6], [10.474, 4.151, 5.382], [6.244, 3.152, 5.98], [1.408, 8.662, 7.733], [2.59, 8.597, 5.492], [10.284, 9.016, 5.77], [8.441, 7.936, 7.27], [6.878, 4.956, 11.413], [9.727, 1.396, 10.289], [6.064, 0.06, 6.214], [7.864, 3.404, 5.793], [1.165, 8.214, 6.2], [2.559, 4.74, 5.046], [1.379, 4.453, 7.549], [7.497, 1.129, 9.001], [3.022, 0.582, 10.515], [1.242, 4.994, 5.997], [0.971, 6.608, 6.028], [2.422, 6.565, 9.009], [10.029, 1.561, 11.934], [8.889, 0.379, 9.322], [5.494, 10.096, 10.107], [7.01, 4.359, 9.864], [9.262, 3.897, 6.457], [3.867, 6.323, 8.286], [3.278, 8.666, 9.877], [5.434, 0.229, 7.713], [4.122, 8.143, 5.898], [0.753, 8.352, 10.315], [6.134, 4.733, 8.587], [9.126, 5.378, 7.099], [7.634, 10.082, 6.056], [3.843, 5.244, 7.092], [3.662, 2.352, 18.539], [5.504, 7.649, 22.138], [5.502, 10.372, 21.944], [0.249, 2.043, 18.199], [9.003, 7.648, 22.136], [7.255, 5.162, 23.899], [0.064, 7.32, 18.266], [7.162, 3.726, 20.01], [9.006, 10.372, 21.945], [0.253, 2.722, 23.949], [9.003, 3.869, 23.526], [8.814, 4.921, 19.909], [7.202, 2.336, 18.47], [3.752, 5.163, 23.899], [9.001, 2.398, 22.136], [3.855, 7.605, 18.459], [3.752, 7.971, 23.951], [7.253, 2.721, 23.954], [8.983, 10.059, 19.692], [2.041, 0.845, 18.219], [0.485, 8.954, 19.559], [9.005, 9.118, 23.528], [0.254, 7.97, 23.951], [0.254, 10.413, 23.902], [7.276, 8.977, 19.988], [2.121, 5.071, 19.833], [5.609, 8.795, 18.09], [5.348, 6.19, 18.214], [7.197, 6.269, 20.197], [8.931, 8.635, 18.133], [3.068, 8.511, 16.944], [0.252, 5.163, 23.899], [2.004, 3.868, 23.526], [7.219, 7.448, 18.183], [3.781, 6.325, 20.318], [0.16, 6.965, 16.399], [7.253, 10.411, 23.901], [3.728, 1.078, 20.283], [3.729, 3.82, 20.059], [9.005, 5.122, 21.942], [9.343, 3.403, 18.736], [2.004, 10.371, 21.944], [5.504, 5.123, 21.943], [5.504, 2.398, 22.139], [3.614, 2.286, 16.519], [5.504, 3.869, 23.526], [7.253, 6.534, 22.426], [2.073, 6.449, 18.373], [7.448, 2.868, 16.562], [0.214, 5.953, 20.215], [2.004, 2.397, 22.136], [8.904, 0.877, 18.147], [3.753, 2.722, 23.952], [3.753, 1.282, 22.427], [5.454, 4.901, 19.806], [7.254, 7.97, 23.953], [2.002, 5.122, 21.943], [2.004, 9.118, 23.527], [8.935, 6.064, 18.293], [3.698, 9.066, 19.838], [0.252, 6.533, 22.425], [5.504, 9.119, 23.528], [0.252, 1.282, 22.426], [2.003, 7.649, 22.135], [3.753, 10.412, 23.902], [7.294, 0.993, 20.255], [0.237, 1.006, 20.235], [2.006, 10.251, 19.872], [2.523, 4.747, 14.484], [7.252, 1.283, 22.428], [3.753, 6.534, 22.425], [5.622, 10.117, 19.805], [4.555, 6.648, 14.47], [7.289, 6.832, 16.317], [1.704, 3.46, 18.645], [1.917, 2.651, 14.712], [8.563, 1.106, 15.209], [4.423, 10.371, 16.42], [5.401, 3.509, 18.282], [6.214, 6.291, 11.905], [5.527, 0.993, 18.315], [9.214, 4.889, 16.006], [0.101, 2.303, 16.263], [5.014, 4.562, 15.888], [3.553, 5.878, 12.333], [2.213, 7.092, 15.156], [5.775, 10.099, 14.477], [6.584, 7.502, 14.123]]}, "structure_after_r2SCAN": {"cell_angstrom": [10.5, 10.5, 29.0], "elements": "O Si Si O O O Si O O O O Si O Si Si O Si Si O O O Si Si O O O O O O O O O Si O O O Si Si O O O Si O O O O Si O Si O Si O O O O Si O O Si Si O O Si Si O O Si O Si O O O Hf O O Hf O O Hf O O O Hf Hf Hf O O Hf O O Hf O O Hf O O O Hf O O O O O O Hf Hf O O O O O O O O O O O Hf Hf O O O O O O Hf Hf O O Hf O O Hf Hf Hf O O O O Hf O Hf Hf Hf O O O Sr Ba Sr O O O Ba O Ba Ba Sr O Sr", "tags": "1101111001111010111110111011011110010100000000110000011001111100100100001221221122211221221112221111111221112112122212211121221222112222211112211111111111111111", "positions_angstrom": [[1.666, 2.608, 9.372], [1.869, 8.098, 9.191], [0.545, 3.571, 8.646], [9.33, 2.525, 12.92], [10.263, 4.242, 9.855], [1.119, 1.778, 11.884], [5.049, 2.52, 11.42], [4.433, 6.752, 5.059], [5.133, 9.379, 5.555], [8.457, 9.597, 10.182], [4.815, 5.478, 9.292], [9.548, 5.457, 10.623], [9.576, 0.04, 12.396], [8.955, 9.348, 6.696], [5.633, 10.257, 12.879], [5.259, 4.156, 5.115], [0.373, 7.701, 11.76], [8.573, 9.428, 11.773], [1.496, 7.976, 12.803], [5.281, 2.145, 9.852], [8.446, 5.008, 11.726], [8.358, 6.497, 7.949], [3.967, 9.81, 10.685], [5.897, 3.747, 12.028], [3.443, 2.902, 11.461], [4.256, 7.725, 7.497], [8.93, 6.464, 9.475], [0.282, 6.102, 11.436], [6.817, 6.023, 7.873], [5.452, 1.298, 12.399], [9.291, 8.041, 12.148], [7.091, 9.605, 12.414], [5.908, 0.82, 9.134], [9.848, 2.943, 7.672], [9.446, 10.3, 7.91], [4.354, 9.445, 12.224], [4.066, 5.213, 5.493], [2.258, 1.99, 10.752], [5.896, 3.523, 7.526], [5.955, 1.586, 5.6], [10.474, 4.151, 5.382], [6.244, 3.152, 5.98], [1.408, 8.662, 7.733], [2.59, 8.597, 5.492], [10.284, 9.016, 5.77], [8.441, 7.936, 7.27], [6.844, 4.959, 11.38], [9.698, 1.407, 10.223], [6.064, 0.06, 6.214], [7.864, 3.404, 5.793], [1.165, 8.214, 6.2], [2.559, 4.74, 5.046], [1.379, 4.453, 7.549], [7.462, 1.152, 8.964], [2.976, 0.572, 10.49], [1.242, 4.994, 5.997], [0.971, 6.608, 6.028], [2.413, 6.554, 8.993], [9.964, 1.561, 11.866], [8.844, 0.391, 9.289], [5.451, 10.109, 10.099], [7.011, 4.33, 9.848], [9.262, 3.897, 6.457], [3.867, 6.323, 8.286], [3.243, 8.654, 9.872], [5.434, 0.229, 7.713], [4.122, 8.143, 5.898], [0.684, 8.336, 10.248], [6.134, 4.733, 8.587], [9.126, 5.378, 7.099], [7.634, 10.082, 6.056], [3.843, 5.244, 7.092], [3.202, 2.155, 18.177], [5.025, 7.436, 21.744], [5.024, 10.159, 21.55], [-0.2, 1.848, 17.88], [8.525, 7.436, 21.742], [6.777, 4.95, 23.505], [-0.407, 7.118, 17.863], [6.691, 3.539, 19.638], [8.527, 10.159, 21.55], [-0.226, 2.509, 23.555], [8.525, 3.657, 23.132], [8.353, 4.722, 19.525], [6.735, 2.142, 18.118], [3.274, 4.95, 23.505], [8.523, 2.185, 21.742], [3.382, 7.416, 18.129], [3.274, 7.758, 23.557], [6.774, 2.508, 23.56], [8.521, 9.842, 19.302], [1.589, 0.656, 17.841], [0.006, 8.755, 19.157], [8.526, 8.906, 23.134], [-0.225, 7.758, 23.556], [-0.224, 10.201, 23.507], [6.808, 8.77, 19.598], [1.643, 4.877, 19.444], [5.124, 8.573, 17.715], [4.859, 5.98, 17.839], [6.725, 6.073, 19.794], [8.447, 8.42, 17.737], [2.47, 8.423, 16.746], [-0.226, 4.951, 23.505], [1.525, 3.656, 23.131], [6.745, 7.214, 17.86], [3.292, 6.13, 19.924], [-0.328, 6.778, 15.993], [6.775, 10.199, 23.507], [3.259, 0.874, 19.891], [3.258, 3.626, 19.67], [8.526, 4.91, 21.547], [8.872, 3.176, 18.409], [1.526, 10.159, 21.55], [5.025, 4.91, 21.549], [5.025, 2.185, 21.744], [3.179, 2.111, 16.155], [5.025, 3.657, 23.132], [6.774, 6.321, 22.031], [1.613, 6.211, 17.944], [7.014, 2.675, 16.214], [-0.251, 5.768, 19.823], [1.525, 2.184, 21.742], [8.457, 0.659, 17.757], [3.275, 2.509, 23.558], [3.274, 1.07, 22.033], [4.979, 4.695, 19.424], [6.775, 7.758, 23.559], [1.524, 4.91, 21.548], [1.525, 8.906, 23.132], [8.49, 5.848, 17.91], [3.241, 8.854, 19.52], [-0.226, 6.32, 22.031], [5.026, 8.906, 23.134], [-0.227, 1.07, 22.032], [1.524, 7.436, 21.74], [3.275, 10.2, 23.508], [6.825, 0.785, 19.854], [-0.227, 0.786, 19.848], [1.545, 10.028, 19.476], [2.32, 4.622, 14.148], [6.774, 1.07, 22.033], [3.274, 6.321, 22.031], [5.146, 9.915, 19.417], [4.217, 6.697, 14.301], [6.843, 6.518, 16.014], [1.228, 3.263, 18.291], [1.496, 2.575, 14.466], [8.224, 0.831, 15.046], [3.887, 10.187, 16.054], [4.951, 3.297, 17.916], [6.151, 6.296, 11.808], [5.048, 0.784, 17.926], [8.764, 4.641, 15.606], [-0.338, 2.167, 15.962], [4.697, 4.398, 15.548], [3.354, 5.848, 12.204], [1.838, 6.88, 14.992], [5.692, 10.058, 14.439], [6.268, 7.494, 14.0]]}, "run_times": ["melt and quench of 2 cells with the learned potential PET-MAD, 64 runs (160 atoms): 2,020 to 5,320 s each on 4 vCPUs (AMD EPYC, Intel Xeon).", "r²SCAN relaxation, 127 runs (160 atoms): 115 to 1,219 s each on 16 vCPUs (AMD EPYC, Intel Xeon).", "HSE06 single point, 4 runs (160 atoms): 393 to 486 s each on 16 vCPUs (AMD EPYC)."]}